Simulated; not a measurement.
{"formula": "Eu2W3O12", "space_group": "C2/c", "property": "permittivity and refractive index", "units": {}, "notes": ["The starting structure is a measured one from the Crystallography Open Database, with 34 atoms in the primitive cell.", "Each ground state has the lowest of a few collinear magnetic orders, which needn't be the real crystal's.", "A method without structure_from relaxed the crystal itself. Its time sums all of its runs on this crystal, with any search of magnetic orders. A method with structure_from starts from that ground state, whose runs its time leaves out, and so does one with relaxed_again_from, which then relaxes the crystal by its own method. Runs on elements and free atoms, which many crystals share, are mostly left out too. Machines differ, so like runs' times can differ severalfold. K-points are counted before symmetry."], "notes_on_several_methods": [{"methods": ["r²SCAN with independent particles and r²SCAN's gap", "r²SCAN with independent particles and HSE06's gap", "r²SCAN with independent particles and HSE06's gap, at 589 nm", "r²SCAN with independent particles and HSE06's gap, at long wavelengths"], "note": "r²SCAN misplaces the f levels of Eu, so the transitions from or to them are unreliable."}], "calculated": {"meta-GGAs": [{"method": "r²SCAN with independent particles and r²SCAN's gap", "program": "our DFT code", "structure_from": "r²SCAN", "calculation": "an absorption spectrum", "magnetic_order_of_its_ground_state": "ferromagnetic, undecided", "qualified_as": {"electronic permittivity": "a mean over directions", "refractive index": "at long wavelengths; a mean over directions", "birefringence": "at long wavelengths; in size"}, "values": {"electronic permittivity": 5.26, "refractive index": 2.29, "birefringence": 0.143}, "vCPU_hours": 9.1, "longest_run": "Our DFT code, r²SCAN single point with independent-particle optics (34 atoms, 96 k-points, 180 empty bands, spin-polarised): 31 min on 16 vCPUs (Intel Xeon)"}], "functionals with a Hubbard U": [{"method": "PBEsol+U", "program": "our DFT code", "relaxed_again_from": "r²SCAN", "calculation": "the dielectric response", "magnetic_order_of_its_ground_state": "ferromagnetic, undecided", "qualified_as": {"static permittivity": "on the crystal relaxed again in that, with a U of 8.8 eV on Eu and 6.2 eV on W", "electronic permittivity": "on the crystal relaxed again in that, with a U of 8.8 eV on Eu and 6.2 eV on W", "refractive index": "of the electrons alone, at long wavelengths, on the crystal relaxed again in that, with a U of 8.8 eV on Eu and 6.2 eV on W", "birefringence": "of the electrons alone, at long wavelengths, on the crystal relaxed again in that, with a U of 8.8 eV on Eu and 6.2 eV on W; in size"}, "values": {"static permittivity": 11.7, "electronic permittivity": 4.18, "refractive index": 2.04, "birefringence": 0.0449}, "details": {"static permittivity": "a mean over directions, with 12.3 along a, 10.8 across it in the plane of a and b, and 11.8 normal to that of the calculated C2/c cell", "electronic permittivity": "a mean over directions, with 4.2 along a, 4.2 across it in the plane of a and b, and 4.14 normal to that of the calculated C2/c cell", "refractive index": "a mean over directions, with 2.05 along a, 2.05 across it in the plane of a and b, and 2.03 normal to that of the calculated C2/c cell"}, "vCPU_hours": 44, "longest_run": "Our DFT code, PBEsol+U DFPT Γ-point phonons, permittivity and Born charges with their ground state (34 atoms, 45 k-points, 96-point k-mesh for the field's response in a reduced basis, spin-polarised): 78 min on 32 vCPUs (AMD EPYC)", "notes_on_the_results": {"notes": ["The U on europium was fitted here to EuO's measured band gap, on which the electrons' permittivity depends, though not to any measured permittivity."]}}], "hybrid functionals": [{"method": "B3LYP", "program": "our DFT code", "structure_from": "B3LYP", "calculation": "the dielectric response", "magnetic_order_of_its_ground_state": "ferromagnetic, undecided", "qualified_as": {"refractive index": "of the electrons alone, at long wavelengths", "birefringence": "of the electrons alone, at long wavelengths; in size"}, "values": {"static permittivity": 11.4, "electronic permittivity": 3.71, "refractive index": 1.93, "birefringence": 0.0484}, "details": {"static permittivity": "a mean over directions, with 12.4 along a, 10.3 across it in the plane of a and b, and 11.5 normal to that of the calculated C2/c cell", "electronic permittivity": "a mean over directions, with 3.79 along a, 3.68 across it in the plane of a and b, and 3.67 normal to that of the calculated C2/c cell", "refractive index": "a mean over directions, with 1.95 along a, 1.92 across it in the plane of a and b, and 1.92 normal to that of the calculated C2/c cell"}, "vCPU_hours": 241, "longest_run": "Our DFT code, B3LYP DFPT Γ-point phonons with their ground state (34 atoms, 12 k-points, spin-polarised): 5.8 h on 32 vCPUs (AMD EPYC)"}, {"method": "HSE06", "program": "our DFT code", "structure_from": "HSE06", "calculation": "the dielectric response", "magnetic_order_of_its_ground_state": "ferromagnetic, undecided", "qualified_as": {"refractive index": "of the electrons alone, at long wavelengths", "birefringence": "of the electrons alone, at long wavelengths; in size"}, "values": {"static permittivity": 11.1, "electronic permittivity": 3.7, "refractive index": 1.92, "birefringence": 0.0428}, "details": {"static permittivity": "a mean over directions, with 12.1 along a, 10 across it in the plane of a and b, and 11.3 normal to that of the calculated C2/c cell", "electronic permittivity": "a mean over directions, with 3.75 along a, 3.69 across it in the plane of a and b, and 3.67 normal to that of the calculated C2/c cell", "refractive index": "a mean over directions, with 1.94 along a, 1.92 across it in the plane of a and b, and 1.92 normal to that of the calculated C2/c cell"}, "vCPU_hours": 307, "longest_run": "Our DFT code, HSE06 DFPT Γ-point phonons with their ground state (34 atoms, 12 k-points, spin-polarised): 8.2 h on 32 vCPUs (Intel Xeon)"}, {"method": "HSE06", "program": "our DFT code", "structure_from": "r²SCAN", "calculation": "the electrons' response", "magnetic_order_of_its_ground_state": "ferromagnetic, undecided", "qualified_as": {"electronic permittivity": "on the structure from r²SCAN", "refractive index": "on the structure from r²SCAN, of the electrons alone, at long wavelengths", "birefringence": "on the structure from r²SCAN, of the electrons alone, at long wavelengths; in size"}, "values": {"electronic permittivity": 3.76, "refractive index": 1.94, "birefringence": 0.0442}, "details": {"electronic permittivity": "a mean over directions, with 3.8 along a, 3.76 across it in the plane of a and b, and 3.73 normal to that of the calculated C2/c cell", "refractive index": "a mean over directions, with 1.95 along a, 1.94 across it in the plane of a and b, and 1.93 normal to that of the calculated C2/c cell"}, "vCPU_hours": 54, "longest_run": "Our DFT code, HSE06 DFPT permittivity and Born charges with their ground state (34 atoms, 18 k-points, spin-polarised): 82 min on 32 vCPUs (AMD EPYC)"}, {"method": "HSE06+D3", "program": "our DFT code", "structure_from": "HSE06+D3", "calculation": "the dielectric response", "magnetic_order_of_its_ground_state": "ferromagnetic, undecided", "qualified_as": {"refractive index": "of the electrons alone, at long wavelengths", "birefringence": "of the electrons alone, at long wavelengths; in size"}, "caution": "Some of these results are doubtful; see the notes after them.", "values": {"static permittivity": 10.9, "electronic permittivity": 3.79, "refractive index": 1.95, "birefringence": 0.0432}, "details": {"static permittivity": "a mean over directions, with 11.7 along a, 9.88 across it in the plane of a and b, and 11.2 normal to that of the calculated C2/c cell", "electronic permittivity": "a mean over directions, with 3.82 along a, 3.79 across it in the plane of a and b, and 3.76 normal to that of the calculated C2/c cell", "refractive index": "a mean over directions, with 1.96 along a, 1.95 across it in the plane of a and b, and 1.94 normal to that of the calculated C2/c cell"}, "vCPU_hours": 211, "longest_run": "Our DFT code, HSE06+D3 DFPT Γ-point phonons with their ground state (34 atoms, 12 k-points, spin-polarised): 5.2 h on 32 vCPUs (AMD EPYC)", "notes_on_the_results": {"notes": ["D3's coefficients change steeply with this crystal's size, which may have given it a false cell, energy, modulus or magnetic order."]}}, {"method": "HSEsol", "program": "our DFT code", "structure_from": "HSEsol", "calculation": "the dielectric response", "magnetic_order_of_its_ground_state": "ferromagnetic, undecided", "qualified_as": {"refractive index": "of the electrons alone, at long wavelengths", "birefringence": "of the electrons alone, at long wavelengths; in size"}, "values": {"static permittivity": 10.9, "electronic permittivity": 3.81, "refractive index": 1.95, "birefringence": 0.0405}, "details": {"static permittivity": "a mean over directions, with 11.6 along a, 9.94 across it in the plane of a and b, and 11 normal to that of the calculated C2/c cell", "electronic permittivity": "a mean over directions, with 3.85 along a, 3.81 across it in the plane of a and b, and 3.77 normal to that of the calculated C2/c cell", "refractive index": "a mean over directions, with 1.96 along a, 1.95 across it in the plane of a and b, and 1.94 normal to that of the calculated C2/c cell"}, "vCPU_hours": 207, "longest_run": "Our DFT code, HSEsol DFPT Γ-point phonons with their ground state (34 atoms, 12 k-points, spin-polarised): 4.8 h on 32 vCPUs (AMD EPYC)"}, {"method": "PBE0", "program": "our DFT code", "structure_from": "PBE0", "calculation": "the dielectric response", "magnetic_order_of_its_ground_state": "ferromagnetic, undecided", "qualified_as": {"refractive index": "of the electrons alone, at long wavelengths", "birefringence": "of the electrons alone, at long wavelengths; in size"}, "values": {"static permittivity": 11.0, "electronic permittivity": 3.69, "refractive index": 1.92, "birefringence": 0.0426}, "details": {"static permittivity": "a mean over directions, with 11.9 along a, 9.91 across it in the plane of a and b, and 11.2 normal to that of the calculated C2/c cell", "electronic permittivity": "a mean over directions, with 3.74 along a, 3.68 across it in the plane of a and b, and 3.66 normal to that of the calculated C2/c cell", "refractive index": "a mean over directions, with 1.93 along a, 1.92 across it in the plane of a and b, and 1.91 normal to that of the calculated C2/c cell"}, "vCPU_hours": 209, "longest_run": "Our DFT code, PBE0 DFPT Γ-point phonons with their ground state (34 atoms, 12 k-points, spin-polarised): 5.1 h on 32 vCPUs (AMD EPYC)"}, {"method": "r²SCAN with independent particles and HSE06's gap", "program": "our DFT code", "structure_from": "r²SCAN", "calculation": "an absorption spectrum", "magnetic_order_of_its_ground_state": "ferromagnetic, undecided", "qualified_as": {"electronic permittivity": "a mean over directions"}, "values": {"electronic permittivity": 3.9}, "vCPU_hours": 10, "longest_run": "Our DFT code, HSE06 single point with band energies (34 atoms, 18 k-points, bands at 7 k-points, spin-polarised): 18 min on 16 vCPUs (AMD EPYC)", "time_is_shared_with": ["r²SCAN with independent particles and HSE06's gap, at 589 nm", "r²SCAN with independent particles and HSE06's gap, at long wavelengths"]}, {"method": "r²SCAN with independent particles and HSE06's gap, at 589 nm", "program": "our DFT code", "structure_from": "r²SCAN", "calculation": "an absorption spectrum", "magnetic_order_of_its_ground_state": "ferromagnetic, undecided", "qualified_as": {"refractive index": "a mean over directions", "birefringence": "in size"}, "values": {"refractive index": 2.03, "birefringence": 0.0772}, "vCPU_hours": 10, "longest_run": "Our DFT code, HSE06 single point with band energies (34 atoms, 18 k-points, bands at 7 k-points, spin-polarised): 18 min on 16 vCPUs (AMD EPYC)", "time_is_shared_with": ["r²SCAN with independent particles and HSE06's gap", "r²SCAN with independent particles and HSE06's gap, at long wavelengths"]}, {"method": "r²SCAN with independent particles and HSE06's gap, at long wavelengths", "program": "our DFT code", "structure_from": "r²SCAN", "calculation": "an absorption spectrum", "magnetic_order_of_its_ground_state": "ferromagnetic, undecided", "qualified_as": {"refractive index": "a mean over directions", "birefringence": "in size"}, "values": {"refractive index": 1.98, "birefringence": 0.0632}, "vCPU_hours": 10, "longest_run": "Our DFT code, HSE06 single point with band energies (34 atoms, 18 k-points, bands at 7 k-points, spin-polarised): 18 min on 16 vCPUs (AMD EPYC)", "time_is_shared_with": ["r²SCAN with independent particles and HSE06's gap", "r²SCAN with independent particles and HSE06's gap, at 589 nm"]}]}, "without_a_value": [{"methods": ["the dielectric response, on r²SCAN in our DFT code", "the dielectric response, on r²SCANh in our DFT code", "the dielectric response, on r²SCAN0 in our DFT code", "the dielectric response, on r²SCAN+rVV10 in our DFT code", "the dielectric response, on r²SCAN+D3 in our DFT code", "the dielectric response, on r²SCAN+D4 in our DFT code"], "why": "It gave no result. The electrons did not reach self-consistency."}, {"methods": ["the dielectric response, on LDA in our DFT code"], "why": "Our set-up doesn't run it: A permittivity needs an insulator, and this crystal has no gap, or almost none. That goes by its ground state in LDA, and not by the real crystal."}, {"methods": ["the dielectric response, on PBEsol in our DFT code"], "why": "Our set-up doesn't run it: A permittivity needs an insulator, and this crystal has no gap, or almost none. That goes by its ground state in PBEsol, and not by the real crystal."}, {"methods": ["the dielectric response, on RPBE in our DFT code"], "why": "Our set-up doesn't run it: A permittivity needs an insulator, and this crystal has no gap, or almost none. That goes by its ground state in RPBE, and not by the real crystal."}, {"methods": ["the dielectric response, on revPBE in our DFT code"], "why": "Our set-up doesn't run it: A permittivity needs an insulator, and this crystal has no gap, or almost none. That goes by its ground state in revPBE, and not by the real crystal."}, {"methods": ["the dielectric response, on BLYP in our DFT code"], "why": "Our set-up doesn't run it: A permittivity needs an insulator, and this crystal has no gap, or almost none. That goes by its ground state in BLYP, and not by the real crystal."}, {"methods": ["the dielectric response, on revPBE+D3 in our DFT code"], "why": "Our set-up doesn't run it: A permittivity needs an insulator, and this crystal has no gap, or almost none. That goes by its ground state in revPBE+D3, and not by the real crystal."}, {"methods": ["the dielectric response, on PBE in our DFT code"], "why": "Our set-up doesn't run it: A permittivity needs an insulator, and this crystal has no gap, or almost none. That goes by its ground state in PBE, and not by the real crystal."}, {"methods": ["the dielectric response, on PBE+D3 in our DFT code"], "why": "Our set-up doesn't run it: A permittivity needs an insulator, and this crystal has no gap, or almost none. That goes by its ground state in PBE+D3, and not by the real crystal."}, {"methods": ["the dielectric response, on PBE+U in our DFT code"], "why": "Our set-up doesn't run it: A permittivity needs an insulator, and this crystal has no gap, or almost none. That goes by its ground state in PBE+U, and not by the real crystal."}, {"methods": ["the electrons' response (functional: pbesol), on r²SCAN in our DFT code"], "why": "It ran, and gave no value of this that we count. Its report says: Electronic permittivity: no result. In PBEsol this magnet came out with no gap, or almost none. Its states weren't searched in that functional, so that needn't be the lowest."}, {"methods": ["the electrons' response (functional: r2scan), on r²SCAN in our DFT code"], "why": "Our set-up doesn't run it: The response to a field isn't set up here in r²SCAN for a magnet."}, {"methods": ["an absorption spectrum (gap: G0W0)"], "why": "Our set-up doesn't run it: VASP has no PAW file for GW of Eu."}, {"methods": ["an absorption spectrum with spin–orbit coupling, on r²SCAN in our DFT code"], "why": "Our set-up doesn't run it: A magnet's spectrum with spin–orbit coupling hasn't been set up here."}]}